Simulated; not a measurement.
{"formula": "BaAl2Sb2O7", "space_group": "R32", "property": "point defect", "of": {"defect": "K on Ba's site"}, "method": {"name": "HSE06 supercell at one k-point, with the atoms held where r²SCAN left them after a search in PBEsol, and corrected for its size", "program": "VASP 6.6.1, with our DFT code for the band gap and the permittivities, and pydefect 0.10.1 for the correction", "known_error": "Only two deep acceptors' levels were checked, which were 0.06 and 0.13 eV deeper than measured; it binds localised holes less deeply than our study in r²SCAN, by up to 2 eV in the widest gaps."}, "notes": ["Charges from +1 to −1 were calculated, in a supercell of 48 atoms whose images lie 10.2 Å apart. There, at one mean-value k-point, away from Γ, VASP relaxed ten defect structures with PBEsol, and then, with r²SCAN, the best at each charge that the defect held. A relaxation stops, often at its first step in the second functional, once it is predicted to gain under 4 meV more in the first or 8 meV in the second, and that gain is counted. One that runs out of steps may have up to 50 meV left. The size correction (after Kumagai and Oba) uses a static permittivity of 6.3 to 9.1 by axis.", "Only the nearest neighbours are listed, so longer bonds may be left out.", "The remaining notes are on the crystal's structure and ground state.", "The gap in r²SCAN is typically 20 to 30% too narrow, by our tests."], "caution": "Some of these results are doubtful; see the notes after them.", "values": {"host_band_gap_eV": 4.44, "stable_charges": [0, -1], "further_charges_may_be_stable": true, "transition_levels": [{"charges": "0/-1", "above_valence_band_eV": null, "below_conduction_band_eV": null}]}, "structure": {"cell": {"a": 5.461, "c": 24.014}, "sites": [["Ba", "3a", 0, 0, 0], ["Al", "6c", 0, 0, 0.4286], ["Sb", "6c", 0, 0, 0.2205], ["O", "3b", 0, 0, 0.5], ["O", "18f", -0.0001, 0.5899, 0.0691]], "relaxed_in": "r²SCAN", "starting_structure": "a calculated one from the Materials Project"}, "ground_state": {"method": "r²SCAN", "program": "our DFT code", "energy_above_hull_meV_per_atom": 2, "magnetic_order": "none"}, "notes_on_the_results": {"notes": ["VASP then ran HSE06 on two of the defect's structures and on the perfect cell, with the atoms held. Those are the states that were stable in r²SCAN or might become so, and the hybrid hasn't tested any other charge. The valence-band top is the perfect cell's highest level, moved by r²SCAN's step from its k-point to the true top, and the gap of 4.4 eV is HSE06's by our DFT code. These values leave out spin–orbit coupling, which hardly changes the ground state's gap.", "As the Fermi level rises through the gap, the defect's charge goes from 0 to −1. (0/−1) isn't settled: at a charge of 0, the study in r²SCAN, with self-interaction taken out, traps its hole, and the hybrid binds it less than that study does, and by under 0.6 eV if at all, on a structure from that study. It isn't known whether the defect can turn positive.", "Counting from the valence-band top, the study from r²SCAN's energies, in the same gap, has (0/−1) at 1.20 eV. That study's energy at a charge of 0 isn't plain r²SCAN's, whose self-interaction tends to spread a carrier. The trapped hole's energy is taken from its orbital, as calculated in the same structure without that carrier.", "At a charge of −1, it has 6 O at 2.84 Å, where Ba had 6 O at 2.79 Å.", "With self-interaction taken out, the study in r²SCAN traps a hole 1.20 eV from the valence-band top, at a charge of 0. Methods can differ by half an eV or more on such a carrier, even on one structure.", "At a charge of +1 at least one starting structure didn't settle, or rearranged the whole cell, and is left out.", "These further numbers aren't settled. A state at a charge of 0 isn't counted, since a carrier is bound less than in r²SCAN with its self-interaction taken out. If it is counted, then by HSE06's own states, at 0 and −1, (0/−1) lies 0.53 eV above the valence-band top. The energy of so spread a hole depends on the cell. At its one k-point, the perfect crystal's highest filled level lies 0.10 eV below the valence-band top, and the hole gains up to 0.16 eV by exchange with itself.", "No starting structure put a second hole into the first one's distortion, so a state with two may lie lower than any here, which would deepen its level or add one.", "HSE06 often makes so wide a gap too narrow, by a few tenths of an eV or, in the widest, by over 2 eV, so levels may lie further from one edge or both than is given, and one just inside the true gap may be missed."]}, "run_times": {"this_property": ["Our DFT code, r²SCAN single point (12 atoms, 49 k-points): 8 s on 4 vCPUs (AMD EPYC).", "Our DFT code, HSE06 single point with band energies (12 atoms, 36 k-points, bands at 2 k-points): 34 s on 16 vCPUs (AMD EPYC).", "Our DFT code, r²SCAN single point with band energies (12 atoms, 108 k-points, bands at 4 k-points): 12 s on 4 vCPUs (AMD EPYC).", "Our DFT code, r²SCAN DFPT Γ-point phonons, permittivity and Born charges with their ground state (12 atoms, 49 k-points, further k-points of its own for the field's response): 14 s on 16 vCPUs (AMD EPYC).", "pydefect, finite-size charge corrections, 14 runs: 2 to 3 s each on 4 vCPUs, summing to 33 s.", "Its runs, timed or not, include those on the perfect crystal, and the semilocal search for the defect's structures."]}}